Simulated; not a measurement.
{"formula": "Am3Si6N11", "space_group": "P4bm", "property": "electric field gradients and quadrupole couplings", "method": {"name": "r²SCAN", "program": "dft", "known_error": "In our tests on 74 crystals, none a known magnet or with a U, 83 quadrupole couplings lay typically 10% from the measured ones, but small ones can be far off, and in four salts with nearly degenerate d orbitals Fe's Mössbauer splittings were mostly 1.6 to 3 times too large."}, "notes": ["The gradients are for atoms at rest. Vzz is the tensor's principal value of largest size. A coupling is the size of eQVzz/h, for the isotope's tabulated quadrupole moment Q (Stone, IAEA, INDC(NDS)-0833, 2021). A site's number counts its element's sites in the structure's order.", "Spin–orbit coupling is left out, which can move the gradients at and beside Am. In our tests it moved some heavy elements' by next to nothing, and Bi's in Bi₂Se₃ by over half.", "The gradients are those of the magnetic state, whose order, uneven filling of the orbitals or slight distortion can give a site a gradient or an asymmetry that the structure's symmetry forbids. Where it makes a site's atoms differ, the largest is given. An NQR line leaves out the hyperfine field of that order, which would split it.", "The remaining notes are on the crystal's structure and ground state.", "Nearly all the compounds of Am from which the hull is built are copies of like elements' compounds, so a missing competing phase is likelier than usual.", "A partly filled 5f shell has several states in r²SCAN, and a calculation can end in one that is up to 0.1 eV per atom above the lowest, with another gap and another ranking of the magnetic orders. In our tests against measurement, r²SCAN bound trivalent americium too weakly, by about 0.8 eV for each Am atom, and tetravalent by 0.4. So it can make americium divalent where it really isn't.", "The ground state's moments on americium are the spins alone, without the orbital moments that spin–orbit coupling brings. In trivalent americium, the usual kind, the orbital moment cancels the spin, so americium may really have no moment.", "r²SCAN puts the filled 5f levels of americium too high and the empty ones too low, so the real gap may be much wider than r²SCAN's.", "The ground state's two gaps alone don't show whether spin–orbit coupling has inverted the bands.", "With spin–orbit coupling a gap in r²SCAN is usually too narrow, unless the bands are inverted, so it needn't be nearer the real one than the gap without.", "r²SCAN can choose the wrong magnetic order, or give one to a crystal that really has none."], "caution": "Some of these results are doubtful; see the notes after them.", "structure": {"cell": {"a": 10.038, "c": 4.864}, "sites": [["Am", "2a", 0, 0, 0], ["Am", "4c", 0.1797, 0.6797, 0.0063], ["Si", "4c", 0.3819, 0.8819, 0.06], ["Si", "8d", 0.0787, 0.2091, 0.547], ["N", "2b", 0.5, 0, 0.0864], ["N", "4c", 0.3462, 0.8462, 0.7127], ["N", "8d", 0.0744, 0.2292, 0.1958], ["N", "8d", 0.0796, 0.8213, 0.6638]], "relaxed_in": "r²SCAN", "starting_structure": "a guess, made by putting other elements into another crystal's structure, with its cell estimated from like compounds, by learned potentials and a fit to DFT's volumes"}, "values": {"sites": {"Am1": {"Vzz_1e21_V_per_m2": null}, "Am2": {"Vzz_1e21_V_per_m2": null}, "Si1": {"Vzz_1e21_V_per_m2": 2.28, "asymmetry": 0.87}, "Si2": {"Vzz_1e21_V_per_m2": 2.04, "asymmetry": 0.31}, "N1": {"Vzz_1e21_V_per_m2": -2.56, "asymmetry": 0.75, "Vzz_axis": "along c", "isotope": "14N", "quadrupole_coupling_size_MHz": 1.26, "highest_NQR_line_MHz": 1.18}, "N2": {"Vzz_1e21_V_per_m2": -2.86, "asymmetry": 0.01, "Vzz_axis": "at 83° to its shortest bond (to Si)", "isotope": "14N", "quadrupole_coupling_size_MHz": 1.41, "highest_NQR_line_MHz": 1.07}, "N3": {"Vzz_1e21_V_per_m2": 1.85, "asymmetry": 0.35, "Vzz_axis": "at 37° to its shortest bond (to Si)", "isotope": "14N", "quadrupole_coupling_size_MHz": 0.912, "highest_NQR_line_MHz": 0.764}, "N4": {"Vzz_1e21_V_per_m2": 1.55, "asymmetry": 0.03, "Vzz_axis": "at 31° to its shortest bond (to Si)", "isotope": "14N", "quadrupole_coupling_size_MHz": 0.767, "highest_NQR_line_MHz": 0.582}}}, "ground_state": {"method": "r²SCAN", "program": "dft", "energy_above_hull_meV_per_atom": 0, "magnetic_order": "ferromagnetic"}, "notes_on_the_results": {"notes": ["In 10²¹ V/m², Vzz comes out as +46.3 (asymmetry 0.00) at Am1 and +23.0 (asymmetry 0.09) at Am2. That isn't given as a value, since the f shell may be partly filled, and this calculation can't be relied on for which of its orbitals are filled.", "By Löwdin's projections, N1's p orbital along the axis of Vzz holds 1.61 electrons, and the two across it 1.46 each on average; N2's p orbital along the axis of Vzz holds 1.62 electrons, and the two across it 1.47 each on average; N3's p orbital along the axis of Vzz holds 1.42 electrons, and the two across it 1.52 each on average. These counts move charge from anions to cations, so they compare only between sites with like neighbours, and to about 0.03 electron. In our tests an imbalance of under 0.2 electron followed the gradient poorly.", "Where the asymmetry is near 1, Vzz's sign and axis say little."]}, "run_times": {"this_property": ["r²SCAN single point with electric field gradients (40 atoms, 108 k-points, spin-polarised): 2.2 min on 16 vCPUs (Intel Xeon).", "r²SCAN single point (40 atoms, 108 k-points, spin-polarised): 67 s on 16 vCPUs (AMD EPYC).", "Together these used 54 vCPU-minutes."]}}